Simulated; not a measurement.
{"formula": "Cs3KSe4", "space_group": "Immm", "property": "band gap", "method": {"name": "HSE06, without phonons or spin–orbit coupling, but for the values that name the coupling", "program": "dft", "known_error": "In our tests on 150 semiconductors to which it gave 1 to 4 eV, HSE06 missed the measured gap by 0.3 eV on average, and was up to about 1 eV too narrow in ionic ones."}, "notes": ["HSE06's band edges were sought on its k-mesh, at points where the ground state's bands lie at or near their edges, and where its own levels pointed to a narrower gap. So a place that symmetry doesn't fix is usually taken from those bands, and is only rough.", "Coordinates of k are in the reciprocal axes of the conventional cell."], "structure": {"cell": {"a": 5.246, "b": 6.433, "c": 19.702}, "sites": [["Cs", "2a", 0, 0, 0], ["Cs", "4j", 0.5, 0, 0.2962], ["K", "2c", 0.5, 0.5, 0], ["Se", "8l", 0, 0.3143, 0.3766]], "relaxed_in": "r²SCAN+rVV10", "starting_structure": "a calculated one from the Alexandria database"}, "values": {"band_gap_eV": 1.73, "gap_type": "indirect", "valence_top_at": "near k = (0.17, 0, 0)", "conduction_bottom_at": "near k = (0, 0.5, 0)", "least_direct_gap_eV": 1.9, "least_direct_gap_at": "near k = (0, 0.5, 0)", "band_gap_with_spin_orbit_eV": 1.7}, "ground_state": {"method": "r²SCAN+rVV10", "program": "dft", "energy_above_hull_meV_per_atom": 76, "band_gap_eV": 1.05, "magnetic_order": "none"}, "notes_on_the_results": {"notes": ["The gap with spin–orbit coupling is HSE06's, less the 0.03 eV that the coupling takes from the gap in r²SCAN on this structure."]}, "run_times": {"this_property": ["HSE06 single point with band energies (8 atoms, 64 k-points, bands at 5 k-points): 30 s on 16 vCPUs (Intel Xeon).", "r²SCAN single point, 2 runs (8 atoms): 15 s (36 k-points) and 20 s (144 k-points) on 4 vCPUs (Intel Xeon).", "r²SCAN single point with band energies, 2 runs (8 atoms, 36 k-points): 16 s (bands at 29 k-points) and 30 s (bands at 62 k-points) on 4 vCPUs (Intel Xeon).", "r²SCAN+SOC single point with band energies (8 atoms, 36 k-points, with a search for the band edges over many further k-points): 18 s on 16 vCPUs (Intel Xeon).", "Together these used 18 vCPU-minutes.", "Of these, the runs added for a study of the band edges with spin–orbit coupling (methods run: r²SCAN, r²SCAN+SOC) used 10 vCPU-minutes.", "A calculation may also rest on runs that weren't added for it."]}}